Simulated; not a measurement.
{"formula": "Ta3O7F", "space_group": "Cmmm", "property": "large polarons", "method": {"name": "r²SCAN, by Fröhlich's model and Feynman's solution of it, from the band masses, the Born charges and the vibrations at Γ", "program": "dft", "known_error": "In our tests on six simple semiconductors and halides, the electrons' coupling lay within 20% of the value that follows from measurements in five (listed by Devreese, arXiv:cond-mat/0004497) and was half of it in CuCl (whose measured phonon we took from memory), and holes, edges of d or f bands and compounds of Pb, Bi or Po weren't tested."}, "notes": ["Spin–orbit coupling is left out. Where an edge is made of the levels of Ta, other than s levels, it can change that carrier's mass severalfold, and the other values change with the mass.", "Masses are in electron masses, at the polar phonons' energy from each band edge, and α is the Fröhlich coupling. The model leaves out short-range forces, which can trap a carrier whatever its α.", "Here k is in the reciprocal vectors of the cell that is given.", "The remaining notes are on the crystal's structure and ground state.", "The gap in r²SCAN is typically 20 to 30% too narrow, by our tests."], "caution": "Some of these results are doubtful; see the notes after them.", "values": {"electron_frohlich_coupling": null, "electron_polaron_binding_meV": null, "electron_polaron_mass_m_e": null, "hole_frohlich_coupling": null, "hole_polaron_binding_meV": null, "hole_polaron_mass_m_e": null, "mean_longitudinal_polar_phonon_meV": null}, "structure": {"cell": {"a": 6.443, "b": 10.71, "c": 3.843}, "sites": [["Ta", "2a", 0, 0, 0], ["Ta", "4i", 0, 0.302, 0], ["O", "2d", 0, 0, 0.5], ["O", "4j", 0, 0.3147, 0.5], ["O", "8p", 0.1913, 0.1463, 0], ["F", "2b", 0.5, 0, 0]], "relaxed_in": "r²SCAN", "starting_structure": "a calculated one from the Materials Project"}, "ground_state": {"method": "r²SCAN", "program": "dft", "energy_above_hull_meV_per_atom": 0, "magnetic_order": "none"}, "notes_on_the_results": {"notes": ["A vibration at Γ is imaginary, at 54i cm⁻¹, so the crystal would distort. That vibration's kinetic energy is 92% Ta.", "ε∞ is 5.09. What follows is for the undistorted crystal, and leaves out any vibration that stays imaginary with the long wave's own field. By the others, 1/ε∞ − 1/ε₀, as a mean over directions, is 0.185. The longitudinal polar modes that screen most lie between 39 and 114 meV. Of all this, only ε∞ counts as a value.", "Electrons, at the zone-boundary point k = (0.5, 0.5, 0): the conductivity mass is 0.49, and α uses ⟨√m⟩² = 0.60. Summed over the polar modes, α is 1.95, and with a mean phonon of 79 meV the length √(ħ/2mω) is 9.0 Å. The polaron is bound by 158 meV, and its mass is 0.78. With the band's anisotropy, the coupling is taken to add to the polaron's mass as α = 2.33 would in a round band. By direction and band, the masses run from about 0.26 to 2.4 or more, so one mass stands for them only roughly. None of these numbers for the electrons counts as a value, since the crystal would distort, and since in r²SCAN another valley at the zone-boundary point k = (0, 1, 0), or a flat stretch of the band, lies within 0.05 eV of their edge, and the model leaves that out.", "Holes, at the zone-boundary point k = (0, 1, 0.5): the conductivity mass is 1.9, and α uses ⟨√m⟩² = 2.0. Summed over the polar modes, α is 3.56, and with a mean phonon of 80 meV the length √(ħ/2mω) is 4.8 Å. The polaron is bound by 300 meV, and its mass is 4.5. By direction and band, the masses run from about 1.3 to 4.5 or more, so one mass stands for them only roughly. So heavy a carrier, with so short a length, may really be a small polaron, which this model doesn't describe. None of these numbers for the holes counts as a value, since the crystal would distort, and since in r²SCAN another valley at a point near k = (0.33, 0, 0.5), or a flat stretch of the band, lies within 0.05 eV of their edge, and the model leaves that out.", "The remaining notes are on the crystal's structure and ground state.", "Learned potentials relaxed some other structures of this formula and put them higher, and DFT didn't calculate them, so one may still be lower."]}, "run_times": {"this_property": ["r²SCAN DFPT Γ-point phonons, permittivity and Born charges with their ground state (11 atoms, 72 k-points, further k-points of its own for the field's response): 27 s on 16 vCPUs (AMD EPYC).", "r²SCAN single point with band energies, 7 runs (11 atoms, 72 k-points): from 5 s (bands at 4 k-points) to 10 s (bands at 91 k-points) on 4 vCPUs (AMD EPYC), summing to 45 s.", "Together these used 10 vCPU-minutes."]}}